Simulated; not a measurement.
{"formula": "ScCl3", "space_group": "R-3", "property": "Seebeck coefficient against doping and temperature", "of": {"carriers": "holes"}, "method": {"name": "Boltzmann equation at a constant relaxation time, on HSE06's bands with spin–orbit coupling, as our own script fitted them to its levels and r²SCAN's", "program": "The DFT code and BoltzTraP2 26.3.1", "known_error": "In our only tests with gaps over 1 eV in r²SCAN, on three oxides and TiCoSb, whose gaps reach 2.2 eV, it fell short of all 14 measured coefficients, typically by a third."}, "notes": ["BoltzTraP2 interpolated the bands from 159 k-points that symmetry leaves distinct, and misses further points near the edges by about 1 meV.", "Each mass is that of one parabolic band with as many holes and the same conductivity or Seebeck coefficient.", "The values without an axis are for grains of all orientations side by side.", "While one sign of carrier conducts, the coefficient depends on how the relaxation time changes with energy, and not on its length. The second set of values has scattering in proportion to the density of states, which in doped crystals missed measurements by more, nearly always falling short, and sometimes had the wrong sign.", "Doping only moves the Fermi level in the static crystal's bands, which is crude at 10²¹ per cm³. Phonon drag and polarons are left out, and whether the crystal can be so doped or so heated isn't calculated.", "The remaining notes are on the crystal's structure and ground state.", "The gap of a halide in r²SCAN+rVV10 is typically 25 to 35% too narrow, by our tests."], "caution": "Some of these results are doubtful; see the notes after them.", "structure": {"cell": {"a": 6.346, "c": 17.579}, "sites": [["Sc", "6c", 0, 0, 0.1665], ["Cl", "18f", -0.0005, 0.3555, 0.5803]], "relaxed_in": "r²SCAN+rVV10", "starting_structure": "a measured one from the Crystallography Open Database"}, "values": {"net_doping_per_cm3": [1e+18, 1e+19, 1e+20, 1e+21], "seebeck_coefficient_microvolt_per_K": {"300 K": [616, 418, 224, 70], "600 K": [710, 512, 316, 143], "900 K": [777, 579, 382, 198]}, "seebeck_coefficient_with_scattering_by_density_of_states_microvolt_per_K": {"300 K": [578, 380, 186, 18], "600 K": [651, 453, 256, 67], "900 K": [706, 508, 310, 118]}, "seebeck_coefficient_by_axis_microvolt_per_K": {"a": {"300 K": [654, 456, 259, 94], "600 K": [750, 552, 356, 176], "900 K": [813, 615, 418, 229]}, "c": {"300 K": [603, 405, 210, 55], "600 K": [689, 491, 295, 119], "900 K": [752, 554, 357, 171]}}, "conductivity_over_relaxation_time_1e18_per_ohm_m_s": {"300 K": [0.016, 0.16, 1.5, 12], "600 K": [0.011, 0.11, 1.1, 8.9], "900 K": [0.0078, 0.078, 0.77, 6.6]}, "conductivity_over_relaxation_time_by_axis_1e18_per_ohm_m_s": {"a": {"300 K": [0.006, 0.06, 0.62, 6.8], "600 K": [0.006, 0.06, 0.6, 5.6], "900 K": [0.0049, 0.049, 0.48, 4.5]}, "c": {"300 K": [0.035, 0.35, 3.3, 21], "600 K": [0.022, 0.22, 2.2, 16], "900 K": [0.014, 0.14, 1.3, 11]}}, "fermi_level_below_the_valence_band_top_eV": {"300 K": [-0.13, -0.07, 0.0, 0.11], "600 K": [-0.32, -0.2, -0.07, 0.07], "900 K": [-0.54, -0.36, -0.18, 0.01]}, "conductivity_mass_in_electron_masses": {"300 K": [1.8, 1.8, 1.8, 2.4], "600 K": [2.5, 2.5, 2.5, 3.2], "900 K": [3.6, 3.6, 3.7, 4.3]}, "seebeck_mass_in_electron_masses": {"300 K": [2.6, 2.6, 2.5, 2.4], "600 K": [2.7, 2.7, 2.7, 2.9], "900 K": [3.0, 3.0, 3.0, 3.1]}, "highest_power_factor_over_relaxation_time_1e10_W_per_m_K2_s": {"300 K": 8.4, "600 K": 18, "900 K": 26}, "doping_at_that_power_factor_per_cm3": {"300 K": 2e+20, "600 K": 8e+20, "900 K": 1e+21}, "seebeck_coefficient_at_that_power_factor_microvolt_per_K": {"300 K": 163, "600 K": 158, "900 K": 198}, "gap_of_these_bands_eV": 5.14}, "ground_state": {"method": "r²SCAN+rVV10", "program": "dft", "energy_above_hull_meV_per_atom": 0, "magnetic_order": "none"}, "notes_on_the_results": {"notes": ["The bands are r²SCAN's, corrected by a fit to HSE06's own levels at 54 k-points. Near the edges the fit misses a point that is left out of it by about 2 meV, on average.", "The bands have a gap of 5.14 eV, against a gap of 4.08 eV in r²SCAN with spin–orbit coupling.", "Within 0.3 eV of their top, the valence bands have maxima at Γ (one valley), at Γ (one valley, 0.13 eV lower) and at Γ (one valley, 0.26 eV lower).", "The highest power factor is sought among the dopings of 10¹⁷ to 10²¹ per cm³ that give the coefficient the carriers' own sign, and leave the Fermi level within 0.5 eV of the gap. At 900 K it is still rising at one of those limits."]}, "run_times": {"this_property": ["r²SCAN single point, 2 runs (8 atoms): 5 s (4×4×4 k-mesh) and 7 s (6×6×6 k-mesh) on 4 vCPUs (AMD EPYC).", "r²SCAN single point with band energies, 3 runs (8 atoms, 4×4×4 k-mesh): from 6 s (bands at 15 k-points) to 11 s (bands at 72 k-points) on 4 vCPUs (AMD EPYC), summing to 27 s.", "r²SCAN+SOC single point with band energies, 4 runs (8 atoms, 4×4×4 k-mesh): from 6 s (bands at 6 k-points) to 14 s (bands at 127 k-points) on 16 vCPUs (AMD EPYC), summing to 39 s.", "r²SCAN+SOC single point with band energies (8 atoms, 4×4×4 k-mesh, bands at 3 k-points): 15 s on 4 vCPUs (Intel Xeon).", "Gaussian-process model of a hybrid's correction to the bands, 3 runs: 1 to 2 s each on 4 vCPUs (Intel Xeon), summing to 4 s.", "HSE06+SOC single point with band energies, 2 runs (8 atoms, 3×3×3 k-mesh, light settings): 74 s (bands at 20 k-points) and 2.2 min (bands at 28 k-points) on 16 vCPUs (AMD EPYC).", "BoltzTraP2, band interpolation and Boltzmann transport (8 atoms, 14 bands, 159 irreducible k-points): 7 s on 4 vCPUs (Intel Xeon).", "BoltzTraP2, band interpolation and search for valleys (8 atoms, 14 bands, 159 irreducible k-points): 3 s on 4 vCPUs (Intel Xeon).", "Together these used 70 vCPU-minutes."]}}